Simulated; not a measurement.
{"formula": "LaFe2P2", "space_group": "I4/mmm", "property": "surface energy and work function", "of": {"face": "(0 0 1)", "terminations": ["La, with P at 1.66 Å beneath it as cut", "P, with 2 Fe at 1.26 Å beneath it as cut"]}, "method": {"name": "r²SCAN on a slab", "program": "dft", "known_error": "In our r²SCAN tests on four faces of Fe and Ni, work functions were 0.25 to 1.0 eV too low, and Fe's mean surface energy matched measurement; other magnets' are untested."}, "notes": ["The slab was started in the crystal's magnetic order, and no other was tried at the face.", "The surface stress is rough: in our test on one face of a metal, it went from 0.8 to 1.9 N/m with the mesh and the thickness.", "The moments are sizes, for each element's outermost atoms, however deep those lie. Each is within a sphere whose radius is about 0.4 of its atom's shortest bond, so a change in that bond at the face changes the value by that alone.", "The slab's two sides differ, so its energy and stress are their means, and any pair of numbers is in the order of the terminations.", "The slab is bare and stoichiometric. A learned potential (PET-OMat) chose its cut and starting positions, from which r²SCAN relaxed it, with its middle held. A reconstruction may have been missed, and no other thickness was tried.", "The remaining notes are on the crystal's structure and ground state.", "r²SCAN puts the magnetic metals Cr, Fe and Co too low in energy beside many of their compounds, so one that has been made can seem unstable, most of all where that element is among its competing phases.", "In square sheets of Fe in tetrahedra, r²SCAN gives moments that are too large, and often a gap. Real crystals with such sheets are mostly metals, with smaller moments or, as in FeSe and LiFeAs, no magnetic order.", "r²SCAN can give a metal moments that are too large, or that the real one lacks, and can choose the wrong order."], "caution": "The crystal's structure or ground state is in some doubt; see the notes after the results.", "structure": {"cell": {"a": 3.807, "c": 11.661}, "sites": [["La", "2a", 0, 0, 0], ["Fe", "4d", 0, 0.5, 0.25], ["P", "4e", 0, 0, 0.3578]], "relaxed_in": "r²SCAN", "starting_structure": "a calculated one from the Materials Project", "slab": {"atoms": 20, "thickness_A": 11.7, "surface_cell": {"a": 5.31, "b": 5.46, "gamma": 90.0}}}, "values": {"mean_surface_energy_J_per_m2": 1.35, "work_function_eV": [3.12, 5.41], "mean_tensile_surface_stress_averaged_over_directions_N_per_m": -1.0, "outer_atoms_move_out_from_slab_middle_A": [{"La": -0.41}, {"P": -0.21}], "moment_within_spheres_of_topmost_atoms_μB": [{"Fe": 2.23}, {"Fe": 2.12}], "their_moment_within_spheres_in_the_crystal_μB": [{"Fe": 2.34}, {"Fe": 2.34}]}, "ground_state": {"method": "r²SCAN", "program": "dft", "energy_above_hull_meV_per_atom": 7, "magnetic_order": "antiferromagnetic"}, "notes_on_the_results": {"notes": ["The cut breaks 27.6 La–Fe (3.48 Å) and 27.6 La–P (3.13 to 3.19 Å) bonds per nm², for the two new faces together.", "Another cut of this face gives 1.15 J/m².", "The remaining notes are on the crystal's structure and ground state.", "In its magnetic order, a distortion strains the crystal by up to 1.5%, which is averaged out in the structure that is given."]}, "run_times": {"this_property": ["The learned potential PET-OMat, first guess at the structure, which DFT may not use (10 atoms): 9 s on 4 vCPUs (AMD EPYC).", "The learned potential PET-OMat, screening and relaxations of candidate slabs, 3 runs (at most 96 atoms): from 37 s (1 face) to 2.7 min (12 faces) on 16 vCPUs, summing to 4.2 min.", "r²SCAN relaxation in a fixed cell, 4 runs (spin-polarised, cell with vacuum): from 28 s (20 atoms, 49 k-points, 5 steps) to 2.0 min (40 atoms, 28 k-points, 4 steps) on 16 vCPUs (AMD EPYC), summing to 4.8 min.", "r²SCAN single point, 8 runs (spin-polarised): from 35 s (10 atoms, 1,320 k-points) to 1.9 min (40 atoms, 56 k-points, cell with vacuum) on 16 vCPUs (AMD EPYC), summing to 8.4 min.", "Together these used 4.7 vCPU-hours.", "These runs were for 4 cuts of its faces together."]}}